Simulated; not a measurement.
{"formula": "MnNb2O6", "space_group": "Pbcn", "property": "dielectric response", "method": {"name": "r²SCAN+U (U = 1.7 eV on Mn) finite displacements for the vibrations and the Born charges, by forces and Berry phases, and HSE06 perturbation theory for the electronic permittivity, at 0 K, in its magnetic order and averaged over that order's domains", "program": "dft", "known_error": "In our tests of this method on magnetic insulators in which HSE06 gave a value, most of them with a U, the electronic permittivity was typically 5% from the measured one (12 crystals, whose mean errors reached 10%), and the static one typically 7% (15, many measured at room temperature, whose mean errors reached 21%)."}, "notes": ["Perturbation theory here doesn't take r²SCAN with spin, so the electronic permittivity is HSE06's, on the same structure.", "The indices and the reflectance, at normal incidence, hold well below the gap and above the vibrations, and the polarisability is by Clausius and Mossotti's relation. A single permittivity is a mean over directions, and the single index and the reflectance follow from the mean electronic permittivity. The principal indices are listed lowest first, and the birefringence is their spread.", "Tensors have x along a and y in the plane of a and b, and a Born tensor is that of the atom at its site's listed position, with a row for each direction of the field. An element's sites are numbered in the structure's order.", "The listed frequencies are harmonic, at Γ and transverse, with each degenerate set given once. Stability away from Γ wasn't calculated.", "The remaining notes are on the crystal's structure and ground state.", "In our tests on oxides of divalent Mn or Ni, the gap in r²SCAN with a U was mostly too narrow, by up to 1.8 eV.", "r²SCAN+U can choose the wrong magnetic order, or give one to a crystal that really has none."], "values": {"static_permittivity": 22.7, "electronic_permittivity": 4.83, "ionic_permittivity": 17.8, "refractive_index": 2.2, "principal_refractive_indices": [2.145, 2.191, 2.255], "birefringence": 0.109, "reflectance_below_the_gap": 0.14, "electronic_polarisability_Å3_per_formula_unit": 14.2, "static_permittivity_tensor": [[17.3, 0, 0], [0, 19.8, 0], [0, 0, 30.9]], "electronic_permittivity_tensor": [[4.8, 0, 0], [0, 4.6, 0], [0, 0, 5.08]], "born_charges_e": [{"site": "Mn", "mean": 2.86, "tensor": [[3.43, 0, -0.02], [0, 2.58, 0], [0.08, 0, 2.57]]}, {"site": "Nb", "mean": 6.07, "tensor": [[5.41, -0.1, -0.3], [-0.89, 5.74, -0.59], [-0.25, 0.67, 7.05]]}, {"site": "O1", "mean": -2.22, "tensor": [[-2.5, -1.19, 0.82], [-1.14, -2.32, 0.6], [0.79, 0.41, -1.84]]}, {"site": "O2", "mean": -2.56, "tensor": [[-1.82, -0.33, -0.56], [-0.25, -2.4, 1.06], [-0.75, 1.13, -3.45]]}, {"site": "O3", "mean": -2.73, "tensor": [[-2.82, 1.22, -1.34], [1.35, -2.31, 0.31], [-1.41, 0.18, -3.05]]}], "infrared_active_frequencies_cm-1": [106, 127, 153, 166, 175, 176, 177, 196, 207, 216, 223, 233, 235, 248, 264, 267, 271, 292, 314, 330, 341, 372, 393, 401, 438, 442, 449, 478, 484, 517, 566, 606, 615, 682, 697, 804, 825, 841], "permittivity_that_each_adds": [0.01, 0.23, 0.2, 0.02, 0.67, 0.2, 0.93, 1.39, 1.1, 0.52, 3.19, 0.08, 2.33, 1.86, 0.09, 0.0, 0.18, 0.01, 0.16, 0.6, 0.19, 0.13, 0.01, 0.0, 0.55, 0.45, 0.14, 0.11, 0.08, 0.97, 0.37, 0.07, 0.14, 0.58, 0.14, 0.07, 0.0, 0.03], "other_optical_frequencies_cm-1": [67, 73, 84, 121, 128, 131, 135, 138, 158, 168, 173, 177, 180, 191, 196, 197, 204, 206, 216, 231, 236, 241, 244, 253, 262, 263, 268, 278, 280, 281, 289, 293, 296, 300, 313, 325, 329, 344, 363, 380, 383, 391, 398, 426, 429, 433, 441, 454, 477, 484, 488, 516, 520, 563, 566, 594, 619, 637, 665, 673, 706, 793, 809, 818, 821, 859, 863], "highest_polar_longitudinal_frequency_cm-1": 874}, "measured": ["Measured: static permittivity 22.4 (ceramic, microwave frequency).", "Measured: static permittivity 20.9 (ceramic, at 6.8 GHz)."], "structure": {"cell": {"a": 14.459, "b": 5.786, "c": 5.08}, "sites": [["Mn", "4c", 0, 0.1776, 0.25], ["Nb", "8d", 0.1621, 0.3181, 0.7584], ["O", "8d", 0.0817, 0.117, 0.9047], ["O", "8d", 0.0987, 0.4005, 0.4397], ["O", "8d", 0.2444, 0.3723, 0.0866]], "relaxed_in": "r²SCAN+U (U = 1.7 eV on Mn)", "starting_structure": "a measured one from the Crystallography Open Database"}, "ground_state": {"method": "r²SCAN+U", "program": "dft", "energy_above_hull_meV_per_atom": 0, "magnetic_order": "antiferromagnetic"}, "notes_on_the_results": {"notes": ["Of the 17.8 that the ions add to the mean permittivity, 3.19 comes from the vibration at 223 cm⁻¹ (kinetic energy 71% O and 26% Nb), 2.33 from that at 235 cm⁻¹ (50% O, 29% Mn and 21% Nb) and 1.86 from that at 248 cm⁻¹ (51% Nb and 47% O). The lowest vibration that adds 0.1 or more is at 127 cm⁻¹ (70% Nb and 26% Mn), and adds 0.23. The polar vibrations' mean frequency, weighted by what each adds and taken over inverse squares, is 236 cm⁻¹.", "The lowest optical vibration's kinetic energy is 71% Nb and 29% O, and the highest one's 85% O and 15% Nb.", "The structure's symmetry forbids piezoelectricity.", "For comparison, the crystal was relaxed again and calculated wholly in PBEsol, with a U of 3.9 eV on Mn. Its volume there is 0.5% smaller. That gives a mean electronic permittivity of 5.62 and a static one of 23.9, with the lowest vibration at 66 cm⁻¹. That relaxation, and any run in PBEsol with phonons or Berry phases, count in this record's times, but not in its values."]}, "run_times": {"this_property": ["r²SCAN+U finite-difference Γ-point phonons with their ground state (72 atoms, 24 k-points, spin-polarised): 3.3 h on 16 vCPUs (AMD EPYC).", "r²SCAN+U single point with Berry-phase polarisation, 55 runs (72 atoms, 30 k-points, spin-polarised): 7.2 to 45 min each on 16 vCPUs, summing to 18 h.", "HSE06 single point (72 atoms, 6 k-points, spin-polarised): 71 s on 16 vCPUs (AMD EPYC).", "HSE06 DFPT permittivity and Born charges with their ground state (72 atoms, 6 k-points, spin-polarised): 2.1 h on 32 vCPUs (AMD EPYC).", "PBEsol+U single point, 2 runs (72 atoms, spin-polarised): 36 s (48 k-points) and 57 s (12 k-points) on 16 vCPUs (AMD EPYC).", "PBEsol+U relaxation (72 atoms, 12 k-points, spin-polarised, 6 steps): 39 s on 16 vCPUs (AMD EPYC).", "PBEsol+U single point with band energies, 3 runs (72 atoms, 48 k-points, spin-polarised): from 55 s (bands at 20 k-points) to 85 s (bands at 50 k-points) on 16 vCPUs (AMD EPYC), summing to 3.6 min.", "PBEsol+U DFPT Γ-point phonons, permittivity and Born charges with their ground state (72 atoms, 20 k-points, 24-point k-mesh for the field's response in a reduced basis, spin-polarised): 4.3 h on 32 vCPUs (AMD EPYC).", "Together these used 552 vCPU-hours."]}}